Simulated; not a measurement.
{"formula": "MnGa2S4", "space_group": "Pm", "property": "orbital make-up of the electronic states", "method": {"name": "r²SCAN, with Löwdin's projections of the states", "program": "our DFT code", "known_error": "In our tests on 61 crystals, our DFT code and VASP agreed within 0.05 eV on a centre and 1 point on a share nine times in ten, but another choice of orbitals often changes a share by 10 to 60% of itself, and typically moves a centre by 0.1 eV, or by 0.3 for an early metal's d and 0.7 for a metal's p."}, "notes": ["Our DFT code projects the states on free atoms' orbitals, made orthogonal by Löwdin's method, and our own script averages over energy, so counts and shares are approximate.", "A shell's centre is the mean energy of the middle 80% of its filled states, over all its element's atoms, and its marks are the means around their 10% and 90% points. Its count includes its share of the bonds, so a formally empty shell has one too.", "Energies are from the valence-band top, and states are counted down to −12 eV, or −17 for Ga 4s, Ga 4p and S 3p. A shell may have gaps between its marks, so its centre is a mean and needn't be a level. Weight in a distant band can pull a mark far out, and the centre too.", "The shares of the highest filled and the lowest empty state are means over any states that are degenerate with them. Those within 0.3 eV can differ, since a flatter band nearby can outweigh that state.", "The rest of the states lies in shells that aren't named, such as most elements' outer s, or in no orbital, as between the atoms. Most metals' empty p shells aren't projected on, so their neighbours' counts and shares take in part of that weight.", "The remaining notes are on the crystal's structure and ground state.", "r²SCAN can choose the wrong magnetic order, or give one to a crystal that really has none."], "caution": "The crystal's structure or ground state is in some doubt; see the notes after the results.", "values": {"filled_shells": {"Mn 3d": {"electrons_per_atom": 5.3, "centre_eV": -3.2, "lower_mark_eV": -4.6, "upper_mark_eV": -1.4}, "Ga 4s": {"electrons_per_atom": 1.0, "centre_eV": -8.14, "lower_mark_eV": -14.0, "upper_mark_eV": -4.7}, "Ga 4p": {"electrons_per_atom": 1.7, "centre_eV": null, "lower_mark_eV": null, "upper_mark_eV": -2.4}, "S 3p": {"electrons_per_atom": 4.7, "centre_eV": -3.21, "lower_mark_eV": -6.1, "upper_mark_eV": -1.1}}, "shares_within_0.3_eV_of_the_valence_band_top_percent": {"S 3p": 95, "Ga 4p": 3, "Mn 3d": 1, "the rest": 1}, "shares_within_0.3_eV_of_the_conduction_band_bottom_percent": {"Mn 3d": 58, "Ga 4s": 12, "S 3p": 10, "Ga 4p": 9, "the rest": 11}, "shares_of_the_highest_filled_state_percent": {"S 3p": 97, "Ga 4p": 2, "the rest": 1}, "shares_of_the_lowest_empty_state_percent": {"Mn 3d": 29, "Ga 4s": 27, "S 3p": 13, "Ga 4p": 6, "the rest": 25}}, "structure": {"cell": {"a": 6.178, "b": 3.668, "c": 6.749, "beta": 89.73}, "sites": [["Mn", "1a", 0, 0, 0], ["Ga", "1b", 0.0244, 0.5, 0.484], ["Ga", "1b", 0.4738, 0.5, 0.7949], ["S", "1a", 0.3898, 0, 0.9881], ["S", "1a", 0.8683, 0, 0.3342], ["S", "1b", 0.3813, 0.5, 0.4818], ["S", "1b", 0.8624, 0.5, 0.8045]], "relaxed_in": "r²SCAN", "starting_structure": "a calculated one from the Materials Project"}, "ground_state": {"method": "r²SCAN", "program": "our DFT code", "energy_above_hull_meV_per_atom": 50, "magnetic_order": "antiferromagnetic"}, "notes_on_the_results": {"notes": ["Part of Ga 4p lies far down, among the s bands, which pull its lower mark down to −13.5 eV, and can pull its centre too, which comes out at −6.72 eV, so neither is given as a value.", "The remaining notes are on the crystal's structure and ground state.", "The crystal lies 50 meV per atom above another structure of this formula, one from the Materials Project in space group I-4.", "Without a U, the gap in r²SCAN of a compound with moments on an open d shell can be several times too narrow."]}, "run_times": {"this_property": ["Our DFT code, r²SCAN single point with density of states (14 atoms, 4×4×4 k-mesh, 648-point k-mesh for the density of states, spin-polarised): 1.9 min on 16 vCPUs (Intel Xeon)."]}}